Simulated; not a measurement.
{"formula": "Na4NiTeO6", "space_group": "P-1", "property": "band gap", "method": {"name": "HSE06, without phonons or spin–orbit coupling, but for the values that name the coupling", "program": "dft", "known_error": "In our tests on 44 magnetic insulators of 3d metals, HSE06 missed the measured gap, mostly an edge of absorption, by 0.7 eV on average, and was usually too wide."}, "notes": ["The least direct gap is taken within one spin.", "Excitations within a partly filled d shell can absorb light far below this gap.", "That is with the moments along c, and is only an estimate, since a magnet's band edges may be other states in the two methods.", "Coordinates of k are in the reciprocal axes of the conventional cell.", "The remaining notes are on the crystal's structure and ground state.", "r²SCAN+U can choose the wrong magnetic order, or give one to a crystal that really has none."], "caution": "The crystal's structure or ground state is in some doubt; see the notes after the results.", "structure": {"cell": {"a": 5.4, "b": 5.638, "c": 9.531, "alpha": 73.18, "beta": 89.73, "gamma": 80.6}, "sites": [["Na", "1a", 0, 0, 0], ["Na", "1f", 0.5, 0, 0.5], ["Na", "2i", 0.0072, 0.9938, 0.6568], ["Na", "2i", 0.2479, 0.4964, 0.9198], ["Na", "2i", 0.4802, 0.9944, 0.8307], ["Ni", "2i", 0.2499, 0.4973, 0.5827], ["Te", "2i", 0.2519, 0.5064, 0.2559], ["O", "2i", 0.0826, 0.287, 0.7678], ["O", "2i", 0.1272, 0.3041, 0.4441], ["O", "2i", 0.152, 0.288, 0.156], ["O", "2i", 0.3546, 0.7255, 0.08], ["O", "2i", 0.3747, 0.699, 0.3786], ["O", "2i", 0.4129, 0.7003, 0.6995]], "relaxed_in": "r²SCAN+U (U = 2.4 eV on Ni)", "starting_structure": "a measured one from the Crystallography Open Database"}, "values": {"band_gap_eV": 3.86, "gap_type": "indirect", "valence_top_at": "zone-boundary point k = (0.5, 0.5, 0)", "conduction_bottom_at": "Γ", "least_direct_gap_eV": 3.92, "least_direct_gap_at": "Γ", "band_gap_with_spin_orbit_eV": 3.86, "sizes_of_the_largest_moments_within_atomic_spheres_μB": {"Ni": 1.71}}, "ground_state": {"method": "r²SCAN+U", "program": "dft", "energy_above_hull_meV_per_atom": 0, "band_gap_eV": 2.82, "band_gap_with_spin_orbit_eV": 2.82, "magnetic_order": "ferromagnetic", "kind_of_order_is_decided_in_this_method": false}, "notes_on_the_results": {"notes": ["Both edges belong to the majority spin.", "Spin–orbit coupling doesn't change the gap in r²SCAN+U on this structure, and so is taken not to change HSE06's.", "The remaining notes are on the crystal's structure and ground state.", "The magnetic order is undecided, since the lowest states are too close to rank with confidence.", "The gap depends on the order: in r²SCAN+U and on the same k-points, another state, with opposed spins and no net moment, has a gap that is 0.07 eV wider."]}, "run_times": {"this_property": ["HSE06 single point with band energies (24 atoms, 32 k-points, bands at 4 k-points, spin-polarised): 77 s on 16 vCPUs (AMD EPYC)."]}}